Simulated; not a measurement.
{"subject": "A step of wet etching: the Ge–Ge bond of GeH(GeH₃)(SiH₃)–GeH₃, attacked in water by H₂O₂, as an oxidant, with 3 further water molecules", "context": "The cluster is a free molecule that stands for one site of SiGe, with no lattice to hold it. The etchant is met in peroxide baths. Clusters and etchants are crossed systematically, so this needn't be a workable etch, and one step's rate isn't a film's etch rate.", "cluster_smiles": "[SiH3][GeH:1]([GeH3])[GeH3:2]", "etchant_smiles": "[OH:3][OH:4]", "numbered_atoms": "1 is the centre, 2 leaves it, and 3 or an atom like it attacks, and parts from 4. Protons on N, O, S and halogens are free to move, so the names are of the starting forms.", "total_charge": 0, "method": {"search": "A learned potential (OrbMol-v2), with a correction for the solvent that we fitted to DFT, searched at random for the complexes, intermediates and saddles, with protons passing directly or by way of the other molecules. It kept only paths on which the named etchant breaks the named bond, though a water may bind the centre too, and which leave the cluster's other bonds whole. So an attack by another of the molecules, on another bond or on a capping group may be faster. Most of that search ran on a quicker network that we taught to copy the potential, which then refined the lowest. A further search sought only a 1,2-shift, in which the oxidant's O binds one end of the bond, and the other end moves on to it as the oxidant splits. All structures are closed shells, so no path by way of radicals, or of the solid's own electrons and holes, was searched.", "structures_and_vibrations": "B3LYP-D4 in PySCF, in a C-PCM continuum of water with SMD's radii (but at least 2 Å for metals), then converged the lowest candidates, followed each saddle downhill to both its ends by relaxations in short steps, and gave the vibrations, by differences of its forces. Its basis is def2-SVP on H to F, and def2-TZVP on heavier atoms without the main groups' f functions, with diffuse functions on N, chalcogens and halogens. Every structure, vibration and energy here is from DFT or beyond. ", "energies": "Final energies are single points by PySCF, in the def2-TZVPD basis with density fitting, in SMD's continuum of water at 25 °C, with SMD18's radii for Br and I and at least 2 Å for each metal. Elements past Kr have def2's scalar-relativistic core potentials, and there is no other relativity, no spin–orbit coupling and no counterpoise correction. The second continuum is C-PCM, with 1.2 times the van der Waals radii (1.32 Å for H, and at least 2.4 Å for metals) and no surface tensions. The values in a vacuum are on the same structures. There most ions with two or more negative charges don't bind their last electrons, which only the basis holds in. CCSD(T) is a composite estimate of its basis limit in a vacuum, with ωB97M-V's solvation energy added: Hartree–Fock in quadruple zeta, MP2's correlation extrapolated from triple and quadruple zeta (both by PySCF), and Psi4's DLPNO-CCSD(T) less its local MP2 in triple zeta, with its normal cut-offs, but for a tight one on pairs and looser ones on triples. The bases are jun-cc-pV(n+d)Z for H, B to F and Al to Cl, cc-pwCVnZ for the d block, and aug-cc-pwCVnZ less its highest diffuse shell for the heavier p block, with core potentials from Cu on. The d block's outer cores and the heavier p block's d shells are correlated, and other cores are frozen. On 14 small reactions of ours, the local approximation was 0.014 eV (0.6% of their mean size) from canonical CCSD(T) on average, and at most 0.04 eV (3%), and bound every complex a little too weakly. ωB97M-V was repeated in def2-QZVPPD, as a check of the basis. Psi4 repeated ωB97M-V as a second code, with PCMSolver's IEF-PCM on the same spheres, in the median of five tilings. It began from PySCF's orbitals in a small basis, and took from PySCF SMD's surface tensions and any core potentials' integrals.", "charges_and_bond_orders": "Charges, Wiberg's bond orders (both in intrinsic atomic orbitals) and frontier levels are ωB97M-V's in SMD. Atoms are numbered by their lines in that point's own structure, and angles are in degrees.", "free_energies": "A free energy adds to each method's energy the zero-point and thermal terms of a rigid rotor and harmonic oscillator, with Grimme's free-rotor entropy for soft modes, at 1 mol/L. Each state is the lowest arrangement that was found for it, with no symmetry number or entropy of conformers, so values are for one bond. Changes of conformer and of hydrogen bonds, the moves of protons away from an intermediate's centre or within the reactants' and products' complexes, and a metal's uptake of water are all taken to be fast.", "barriers_and_rates": "The barrier is the largest rise in free energy along the path, from the separate reactants, their complex, or any intermediate that is reached before that rise's top. B3LYP-D4, with estimated thermal terms, judges which minima off the path are so reached. But where such a minimum seemed deep enough to raise the barrier, and its way in lay within about 30 kJ/mol of that top, ωB97M-V at 25 °C settles it for all methods. Every method's barrier is along the path that is lowest by ωB97M-V, which needn't be its own lowest. Rates are Eyring's, with no tunnelling or recrossing. The continuum is that of pure water at 25 °C at every temperature, which is a rough stand-in for a hot or concentrated bath, and its own entropy is counted in the energy. Bringing molecules together costs a gas's entropy here, so a barrier from the separate reactants probably grows too fast with temperature, by roughly 15 kJ/mol in 100 K, and these rates give no reliable activation energy."}, "known_errors": "These calculations missed their check against measurements, in every method. On 31 measured rates of molecules in water, ωB97M-V's barriers are 13 kJ/mol (17%) off on average, which is over a hundredfold in rate. It orders 49 of 53 clearly different pairs of molecules' rates rightly, but its differences are about as far off as the measured ones are large. Against 19 etch rates of Si, Ge and their compounds, each taken as one site's barrier, it's 27 kJ/mol (30%) off, and orders only 16 of 21 clear pairs rightly, so it doesn't predict selectivities. Its 22 activation energies are 30 kJ/mol (51%) too low on average. No molecule tested an oxidation, fluoride's attack on Si, or any bond of Si or Ge but Si–O, and nothing tested HfO₂, ZrO₂, a low-k film or any III–V compound but AlN. For bonds of Ge, ωB97M-V rightly makes SiGe slower than Si in TMAH, but with a barrier 40 kJ/mol (46%) too high. That of Ge in H₂O₂ is 57 (83%) too high, which wrongly makes it slower than Si there, though it really etches far faster. In our oxidations by peroxides, ωB97M-V is on average 14 kJ/mol (about 12% of the barrier) above CCSD(T) at 100 highest saddles whose O–O is over 1.7 Å, by up to 49, but on average level with it at 292 shorter ones. So a barrier with a long O–O is probably too high, and its choice between two mechanisms with unlike O–O lengths is unreliable. The products' complex is the lowest oxidised form that was found, which may lie further steps beyond the last saddle. In our own tests, three new searches in place of the one, with an earlier and less thorough way of following them up, moved 102 barriers by 4 kJ/mol (6%) on average, 13 of them by over 10, and by at most 26. Converging and vibrating the structures again in a triple-zeta basis on every atom moved 21 smaller cases' barriers by 1.2 kJ/mol (1.4%) on average, and by at most 4. The forces leave out the grid's response. Adding it, on a finer grid, moved 34 structures' free energies by 0.3 kJ/mol on average (0.4% of a typical barrier), and by at most 3.", "separate_reactants": {"about": "The zero of every level is the cluster alone at 1 mol/L, and the etchant together with its waters at 1 mol/L, each in the continuum.", "cluster": {"centre": "Ge2", "centre's_charge": -0.03, "centre's_neighbours": [{"atoms": "Ge2–Ge4", "group": "GeH₃, which leaves", "length_ang": 2.439, "bond_order": 0.99, "charge": 0.28}, {"atoms": "Ge2–Si1", "group": "SiH₃", "length_ang": 2.389, "bond_order": 1.0, "charge": 0.44, "angle_from_the_leaving_atom": 111}, {"atoms": "Ge2–Ge3", "group": "GeH₃", "length_ang": 2.439, "bond_order": 0.99, "charge": 0.28, "angle_from_the_leaving_atom": 110}, {"atoms": "Ge2–H8", "group": "H", "length_ang": 1.548, "bond_order": 0.96, "charge": -0.06, "angle_from_the_leaving_atom": 109}], "highest_filled_eV": -9.323, "lowest_empty_eV": 1.135}, "etchant_with_its_waters": {"molecules": "H₂O₂ + 3 H₂O", "highest_filled_eV": -10.452}}, "mechanism": "oxidation in one step", "lowest_path_found": [{"point": "the reactants' complex", "molecules": "Ge₃SiH₁₀ + H₂O₂ + 3 H₂O", "free_energy_at_25_C_kJ_per_mol": {"ωB97M-V": 27.0, "PBE0-D3(BJ)": 24.9, "r²SCAN-D4": 26.9, "LC-ωPBE-D3(BJ)": 25.5, "ωB97M-V in C-PCM": 44.9}, "energy_without_thermal_terms_by_ωB97M-V_kJ_per_mol": -26.5, "centre": "Ge2", "centre's_charge": -0.04, "centre's_neighbours": [{"atoms": "Ge2–Ge4", "group": "GeH₃, which leaves", "length_ang": 2.44, "bond_order": 0.99, "charge": 0.28}, {"atoms": "Ge2–Si1", "group": "SiH₃", "length_ang": 2.39, "bond_order": 0.99, "charge": 0.45, "angle_from_the_leaving_atom": 110}, {"atoms": "Ge2–Ge3", "group": "GeH₃", "length_ang": 2.44, "bond_order": 0.99, "charge": 0.28, "angle_from_the_leaving_atom": 110}, {"atoms": "Ge2–H13", "group": "H", "length_ang": 1.544, "bond_order": 0.96, "charge": -0.06, "angle_from_the_leaving_atom": 109}]}, {"point": "saddle 1", "what": "Between the two ends of its descents, Ge2–O5 forms, Ge4–O5 forms, Ge2–Ge4 breaks and O5–O6 breaks.", "unstable_mode_per_cm": "507i", "that_mode_mostly_changes": ["O5–O6", "Ge4–O5", "Ge2–O5"], "free_energy_at_25_C_kJ_per_mol": {"ωB97M-V": 172.8, "PBE0-D3(BJ)": 165.2, "r²SCAN-D4": 137.0, "LC-ωPBE-D3(BJ)": 197.5, "ωB97M-V in C-PCM": 175.6}, "energy_without_thermal_terms_by_ωB97M-V_kJ_per_mol": 118.8, "centre": "Ge2", "centre's_charge": 0.05, "centre's_neighbours": [{"atoms": "Ge2–Ge4", "group": "GeH₃(O), which leaves", "length_ang": 2.546, "bond_order": 0.78, "charge": 0.37}, {"atoms": "Ge2–Si1", "group": "SiH₃", "length_ang": 2.383, "bond_order": 0.99, "charge": 0.44, "angle_from_the_leaving_atom": 111}, {"atoms": "Ge2–Ge3", "group": "GeH₃", "length_ang": 2.436, "bond_order": 0.99, "charge": 0.28, "angle_from_the_leaving_atom": 122}, {"atoms": "Ge2–O5", "group": "O(Ge)(O)", "length_ang": 2.416, "bond_order": 0.2, "charge": -0.53, "hydrogen_bonds_accepted": 1, "angle_from_the_leaving_atom": 55}, {"atoms": "Ge2–H13", "group": "H", "length_ang": 1.566, "bond_order": 0.91, "charge": -0.11, "angle_from_the_leaving_atom": 97}], "other_changing_bonds": [{"atoms": "Ge4–O5", "length_ang": 2.297, "bond_order": 0.25}, {"atoms": "O5–O6", "length_ang": 1.672, "bond_order": 0.72}]}, {"point": "the products' complex", "molecules": "Ge₃SiH₁₀O + 4 H₂O", "free_energy_at_25_C_kJ_per_mol": {"ωB97M-V": -318.2, "PBE0-D3(BJ)": -303.9, "r²SCAN-D4": -312.7, "LC-ωPBE-D3(BJ)": -316.6, "ωB97M-V in C-PCM": -303.3}, "energy_without_thermal_terms_by_ωB97M-V_kJ_per_mol": -373.4, "centre": "Ge2", "centre's_charge": 0.5, "centre's_neighbours": [{"atoms": "Ge2–Ge4", "group": "GeH₃(O), which leaves", "length_ang": 3.227, "bond_order": 0, "charge": 0.8}, {"atoms": "Ge2–Si1", "group": "SiH₃", "length_ang": 2.401, "bond_order": 0.97, "charge": 0.42}, {"atoms": "Ge2–Ge3", "group": "GeH₃", "length_ang": 2.443, "bond_order": 0.97, "charge": 0.28}, {"atoms": "Ge2–O6", "group": "O(Ge)", "length_ang": 1.848, "bond_order": 0.7, "charge": -0.89, "hydrogen_bonds_accepted": 2}, {"atoms": "Ge2–H13", "group": "H", "length_ang": 1.549, "bond_order": 0.94, "charge": -0.08}]}], "barrier": {"at_25_C_kJ_per_mol": {"ωB97M-V": 172.8, "PBE0-D3(BJ)": 165.2, "r²SCAN-D4": 137.0, "LC-ωPBE-D3(BJ)": 197.5, "ωB97M-V in C-PCM": 175.6}, "range_over_the_methods_kJ_per_mol": 60.5, "that_range_as_percent_of_ωB97M-V's_barrier": 35, "by_ωB97M-V_it_runs": "from the separate reactants to saddle 1", "its_parts_by_ωB97M-V_kJ_per_mol": {"energy_in_a_vacuum": 73.4, "the_continuum": 45.4, "zero_point_energy": 0.7, "thermal_enthalpy": 0.4, "minus_T_times_entropy": 52.9}, "the_same_rise_by_the_structures'_B3LYP-D4_kJ_per_mol": 165.4, "the_same_rise_in_repeats_kJ_per_mol": {"ωB97M-V/def2-QZVPPD": 176.3, "ωB97M-V by Psi4": 172.1}}, "rates": [{"celsius": 25, "barrier_by_ωB97M-V_kJ_per_mol": 172.8, "log10_of_the_rate_per_second_with_1_mol_per_L_of_etchant": {"ωB97M-V": -17.5, "PBE0-D3(BJ)": -16.1, "r²SCAN-D4": -11.2, "LC-ωPBE-D3(BJ)": -21.8, "ωB97M-V in C-PCM": -18.0}, "log10_of_the_dilute_rate_constant_from_the_separate_reactants_by_ωB97M-V_L_per_mol_s": -17.5}, {"celsius": 80, "barrier_by_ωB97M-V_kJ_per_mol": 183.0, "log10_of_the_rate_per_second_with_1_mol_per_L_of_etchant": {"ωB97M-V": -14.2, "PBE0-D3(BJ)": -13.1, "r²SCAN-D4": -8.9, "LC-ωPBE-D3(BJ)": -17.9, "ωB97M-V in C-PCM": -14.6}}], "rival_saddles": [{"between_the_same_states_as": "saddle 1", "point": "saddle 2", "what": "Between the two ends of its descents, Ge2–O6 forms, Ge4–O6 forms, Ge2–Ge4 breaks, O5–O6 breaks and H24 moves from O8 to O5.", "unstable_mode_per_cm": "558i", "that_mode_mostly_changes": ["O5–O6", "Ge2–O6", "Ge4–O6"], "free_energy_at_25_C_kJ_per_mol": {"ωB97M-V": 183.0, "PBE0-D3(BJ)": 157.0, "r²SCAN-D4": 114.6, "LC-ωPBE-D3(BJ)": 214.0, "ωB97M-V in C-PCM": 185.8}, "energy_without_thermal_terms_by_ωB97M-V_kJ_per_mol": 131.3, "centre": "Ge2", "centre's_charge": 0.05, "centre's_neighbours": [{"atoms": "Ge2–Ge4", "group": "GeH₃(O), which leaves", "length_ang": 2.627, "bond_order": 0.65, "charge": 0.43}, {"atoms": "Ge2–Si1", "group": "SiH₃", "length_ang": 2.384, "bond_order": 0.98, "charge": 0.47, "angle_from_the_leaving_atom": 130}, {"atoms": "Ge2–Ge3", "group": "GeH₃", "length_ang": 2.448, "bond_order": 0.96, "charge": 0.29, "angle_from_the_leaving_atom": 100}, {"atoms": "Ge2–O6", "group": "OH(Ge)(O)", "length_ang": 2.531, "bond_order": 0.22, "charge": -0.45, "hydrogen_bonds_accepted": 0, "angle_from_the_leaving_atom": 52}, {"atoms": "Ge2–H13", "group": "H", "length_ang": 1.552, "bond_order": 0.95, "charge": -0.05, "angle_from_the_leaving_atom": 91}], "other_changing_bonds": [{"atoms": "Ge4–O6", "length_ang": 2.247, "bond_order": 0.29}, {"atoms": "O5–O6", "length_ang": 1.797, "bond_order": 0.63}]}], "net_reaction": {"about": "That bond's reaction with the neutral reagent, between separate molecules in the continuum with no explicit water, each at 1 mol/L but for water, which is pure. The path's own products may differ from these, as by taking up water. Against eight measured equilibria, ωB97M-V's net reactions are 28 kJ/mol (109%) too favourable for the four in which HF replaces a borate's OH, and 6 (47%) off on average for the rest.", "smiles": "OO + [SiH3][GeH]([GeH3])[GeH3] >> O + [SiH3][GeH]([GeH3])[O][GeH3]", "free_energy_at_25_C_kJ_per_mol": {"ωB97M-V": -332.7, "PBE0-D3(BJ)": -316.5, "r²SCAN-D4": -326.0, "LC-ωPBE-D3(BJ)": -330.4, "CCSD(T)": -337.8, "ωB97M-V in C-PCM": -326.5}, "energy_without_thermal_terms_by_ωB97M-V_kJ_per_mol": -345.7}, "starts_in_the_search": 14493, "doubts": ["Some of these results are doubtful; see the notes after them."], "series": ["GeH–GeH₃, with SiH₃ or GeH₃ on the centre, in which what changes is the number of GeH₃ groups on the centre", "GeH(GeH₃)(SiH₃)–GeH₃ with each etchant"], "structures_ang": {"the separate cluster": ["Si -0.802 1.005 1.896", "Ge -0.627 -0.116 -0.207", "Ge 0.534 1.290 -1.828", "Ge 0.560 -2.231 0.048", "H -1.515 0.162 2.893", "H -1.540 2.289 1.757", "H 0.556 1.301 2.423", "H -2.052 -0.408 -0.736", "H 0.637 0.581 -3.195", "H 1.963 1.597 -1.334", "H -0.204 2.631 -2.033", "H -0.168 -3.163 1.040", "H 0.675 -2.961 -1.307", "H 1.985 -1.978 0.582"], "the reactants' complex": ["Si -3.119 1.217 1.618", "Ge -1.027 0.782 0.547", "Ge -1.055 1.656 -1.731", "Ge 0.794 1.792 1.820", "O 2.310 -0.494 -2.376", "O 2.483 0.086 -1.073", "O 0.440 -3.463 0.100", "O 0.148 -2.030 -2.201", "O 2.254 -1.677 1.093", "H -3.344 2.684 1.696", "H -3.140 0.668 3.000", "H -4.248 0.613 0.860", "H -0.805 -0.745 0.491", "H -1.835 2.985 -1.795", "H 0.382 1.924 -2.230", "H -1.718 0.652 -2.699", "H 0.343 3.130 2.445", "H 1.248 0.854 2.960", "H 2.012 2.073 0.916", "H 1.916 0.880 -1.092", "H 1.489 -1.064 -2.272", "H 1.067 -2.842 0.549", "H -0.364 -3.443 0.641", "H 0.183 -2.565 -1.366", "H -0.644 -1.477 -2.115", "H 2.300 -1.025 0.358", "H 1.930 -1.170 1.854"], "saddle 1": ["Si -2.721 0.704 -1.061", "Ge -1.424 1.206 0.874", "Ge -0.042 3.189 0.568", "Ge -0.512 -0.917 1.941", "O 0.196 -0.268 -0.145", "O 0.918 -0.888 -1.519", "O 2.586 0.754 0.752", "O 3.261 -1.517 -0.567", "O -0.732 -2.907 -1.693", "H -1.921 0.949 -2.289", "H -3.965 1.518 -1.156", "H -3.120 -0.729 -1.049", "H -2.405 1.582 2.036", "H 0.835 3.059 -0.694", "H -0.933 4.443 0.405", "H 0.884 3.428 1.780", "H 0.968 -1.153 2.300", "H -1.210 -0.742 3.336", "H -1.141 -2.197 1.346", "H 3.240 -0.711 0.009", "H 1.811 -1.234 -1.173", "H 2.792 1.555 0.248", "H 1.673 0.493 0.458", "H 3.261 -2.270 0.044", "H 0.312 -1.689 -1.642", "H -1.144 -2.946 -0.813", "H -1.466 -2.713 -2.298"], "the products' complex": ["Si -3.039 -0.309 -0.070", "Ge -1.104 -0.270 1.350", "Ge -0.109 1.928 1.735", "Ge 0.380 -3.100 0.905", "O -0.135 -0.998 -2.241", "O 0.174 -1.322 0.529", "O 2.615 -0.209 0.077", "O -0.172 1.804 -2.338", "O 2.316 2.154 -1.246", "H -4.226 0.107 0.723", "H -2.872 0.632 -1.205", "H -3.262 -1.680 -0.595", "H -1.389 -0.993 2.691", "H -0.832 2.584 2.929", "H -0.285 2.827 0.498", "H 1.388 1.793 2.064", "H 1.455 -3.568 -0.085", "H -0.981 -3.777 0.674", "H 0.831 -3.206 2.371", "H 0.004 -1.148 -1.281", "H 1.719 -0.594 0.252", "H 3.045 -0.844 -0.515", "H 2.444 1.308 -0.744", "H -0.170 -0.019 -2.321", "H -0.810 2.067 -1.657", "H 0.713 1.987 -1.932", "H 2.302 2.845 -0.567"], "saddle 2": ["Si -1.257 -2.969 -0.500", "Ge -0.906 -1.511 1.354", "Ge 1.176 -1.942 2.567", "Ge -0.967 1.114 1.457", "O -1.190 0.650 -2.280", "O -1.024 0.135 -0.566", "O 2.315 2.395 -1.257", "O -0.221 3.128 -1.920", "O 1.553 -0.207 -1.024", "H -0.145 -2.829 -1.472", "H -2.539 -2.629 -1.167", "H -1.318 -4.386 -0.050", "H -2.129 -1.616 2.303", "H 1.328 -0.964 3.748", "H 1.187 -3.390 3.099", "H 2.372 -1.761 1.611", "H -2.328 1.748 1.133", "H 0.228 1.964 1.004", "H -0.866 0.994 3.012", "H -2.162 0.623 -2.271", "H -0.030 -0.012 -0.723", "H 2.524 2.794 -0.399", "H 1.414 2.742 -1.490", "H -0.634 2.236 -2.090", "H -0.281 3.603 -2.762", "H 1.917 0.716 -1.060", "H 1.978 -0.625 -0.259"]}, "notes_on_the_results": {"doubts": ["By PBE0-D3(BJ) and r²SCAN-D4, saddle 2 is lower than saddle 1, so their own lowest path would cross that one."]}, "run_times": ["search by a learned potential (OrbMol-v2) plus a model of solvation, 3 runs (27 atoms): 431 to 896 s each on 32 vCPUs (AMD EPYC, Intel Xeon).", "convergence of saddles, with the descents to their ends, by B3LYP-D4 in C-PCM water, in PySCF, 2 runs (27 atoms): 900 to 1,442 s each on 8 vCPUs (AMD EPYC).", "relaxation of the lowest candidates by B3LYP-D4 in C-PCM water, in PySCF, 3 runs (15 to 27 atoms): 184 to 517 s each on 8 vCPUs (AMD EPYC).", "vibrations by B3LYP-D4 in C-PCM water, in PySCF, 4 runs (27 atoms): 588 to 871 s each on 32 vCPUs (AMD EPYC, Intel Xeon).", "def2-TZVPD single points in PySCF, in four functionals in SMD water, and in ωB97M-V also in C-PCM and a vacuum, 9 runs (3 to 27 atoms): 18 to 1,228 s each on 4 vCPUs (AMD EPYC, Intel Xeon).", "search by a learned potential (OrbMol-v2) plus a model of solvation, 4 runs (13 to 15 atoms): 20 to 167 s each on 16 vCPUs (AMD EPYC, Intel Xeon).", "relaxation of the lowest candidates by B3LYP-D4 in C-PCM water, in PySCF, 4 runs (3 to 14 atoms): 17 to 130 s each on 4 vCPUs (AMD EPYC).", "vibrations by B3LYP-D4 in C-PCM water, in PySCF, 2 runs (14 to 15 atoms): 149 to 206 s each on 16 vCPUs (AMD EPYC).", "vibrations by B3LYP-D4 in C-PCM water, in PySCF, 3 runs (3 to 13 atoms): 7 to 184 s each on 4 vCPUs (AMD EPYC, Intel Xeon).", "search by a learned potential (OrbMol-v2) plus a model of solvation, 2 runs (3 to 4 atoms): 10 to 60 s each on 4 vCPUs (AMD EPYC).", "ωB97M-V/def2-QZVPPD single point in SMD water, in PySCF, 4 runs (27 atoms): 343 to 503 s each on 16 vCPUs (AMD EPYC, Intel Xeon).", "ωB97M-V/def2-QZVPPD single point in SMD water, in PySCF, 2 runs (13 to 14 atoms): 65 to 194 s each on 4 vCPUs (AMD EPYC, Intel Xeon)."]}